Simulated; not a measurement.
{"title": "Diffusion of Ta through Hf, by vacancies", "series": ["Guests in Hf, on the host's site", "Ta in elemental metals, on the host's site"], "method": "Plane-wave PAW DFT in our DFT code, in a neutral periodic cell of the ideal crystal, of fixed size, at 0 K, with no zero-point energy or spin–orbit coupling. The learned potential PET-MAD-S 1.6 proposed starting structures, and gives none of the values. r²SCAN relaxed them with quicker settings: a 2×2×2 k-mesh, a smearing of 0.2 eV, coarser grids, larger cores for a host's late metals, and plane waves that fade out around 390 eV. r²SCAN's energies are single points at those structures, on a 5×5×5 mesh (interpolated from a coarser one) with that cutoff at 390 eV and a search for lower electronic and magnetic states, and are extrapolated from a smearing of 0.1 eV to none. PBEsol, RPBE and optB86b-vdW gave single points on the coarse mesh, with spin only where r²SCAN has moments and with those structures stretched to each one's own lattice, and take r²SCAN's correction for the mesh. Tantalum has 13 valence electrons.", "search": "The potential found 9 forms and tried 40 paths between them. r²SCAN then made 10 relaxations, screened the saddles that could matter by single points, and made 4 climbing-image elastic bands, from bent starts. No saddle's vibrations were calculated. The search allows one vacancy, within 5.7 Å of the guest, and at most one host atom on a wrong site, so it leaves out clusters of vacancies. This is diffusion through the perfect lattice, while in a real film grain boundaries are often much faster.", "definitions": "The migration barrier is the highest saddle of the lowest path found on which the guest can travel without end, over the defect's lowest form. The pair has to travel as a whole, so the vacancy must also get round the guest, or leave it and come back. A binding energy is positive where the two attract. The activation energies are the highest saddle over the lone guest on its site, with and without the cost of making the vacancy, and hold at low temperature while few guests are paired. But where a vacancy costs less than the binding energy, most guests on these sites are paired in equilibrium, so the one with equilibrium vacancies counts from the pair, and equals the migration barrier. Clusters aren't allowed for. A guest that prefers another sort of site has to pay that difference too. A removed host atom joins the host. A relaxation volume is by how much the defect would swell the crystal at a fixed shape (which the bulk modulus also assumes), and directions are on the conventional cell's three axes.", "known_errors": "Against measurements, the main method's activation energies were 7% off on average (0.23 eV, and at worst 32% too low, for Pt in Pt) for self-diffusion in 9 metals, and 6% off on average (0.22 eV, and at worst 17% too high, for Al in Zr) for 14 solutes in Ni, W, Ti and Zr. Differences between guests in one host were off by 0.28 eV, which is 74% of their mean size, and 10 of the 11 over 0.3 eV had the right sign. That misses our mark for the differences. The barrier wasn't checked apart from the other terms. In tests, a final mesh 1.6 times as dense moved 9 barriers by 0.01 eV on average (0.4% of their size, and 0.03 eV at most), and 21 vacancies' formation energies by 0.03 eV on average (1.4% of their size, and 0.13 eV at most). Cells of twice the size moved 14 barriers by 0.09 eV on average (3.0% of their size, and 0.39 eV at most), and 12 vacancies' formation energies by 0.07 eV on average (2.3% of their size, and 0.29 eV at most). VASP in our DFT code's place moved 7 barriers by 0.01 eV on average (0.3% of their size, and 0.02 eV at most), and 4 vacancies' formation energies by 0.01 eV on average (0.3% of their size, and 0.02 eV at most). The search can miss a lower path or form. Of 53 routes that a test searched again, twice as hard and with other potentials, 4 ended with a saddle or a resting form over 0.1 eV lower, and 2 with one that much higher, by up to 23% of the barrier. Binding energies are less sure in proportion. The denser mesh moved 7 of them by 0.03 eV on average (9% of their size, and 0.06 eV at most), and the larger cells moved 10 by 0.04 eV (10%, and 0.14 eV at most).", "host": {"name": "Hf", "structure": "hexagonal close-packed", "space_group": "P6_3/mmc (194)", "r²SCAN lattice constants, Å": [3.199, 3.199, 5.047], "r²SCAN bulk modulus, GPa": 110, "supercell": "96 sites, at least 12.79 Å from their images"}, "values": {"migration barrier, eV": {"r²SCAN": 1.1, "PBEsol": 0.98, "RPBE": 1.01, "optB86b-vdW": 0.98}, "vacancy's formation energy, eV": {"r²SCAN": 2.52, "PBEsol": 2.35, "RPBE": 2.24, "optB86b-vdW": 2.32}, "activation energy with equilibrium vacancies, eV": {"r²SCAN": 3.53, "PBEsol": 3.27, "RPBE": 3.19, "optB86b-vdW": 3.23}, "binding energy of the lowest pair, eV": {"r²SCAN": 0.1, "PBEsol": 0.07, "RPBE": 0.07, "optB86b-vdW": 0.07}, "activation energy at a fixed concentration of vacancies, eV": {"r²SCAN": 1.01, "PBEsol": 0.91, "RPBE": 0.94, "optB86b-vdW": 0.91}, "r²SCAN binding energy of a pair 5.05 Å apart, partly with the quicker settings, eV": -0.01, "the path's highest hop that moves the guest": {"in which": "the guest moves 1.73 Å", "its top over the lowest pair, eV": {"r²SCAN": 1.1, "PBEsol": 0.98, "RPBE": 1.01, "optB86b-vdW": 0.98}}, "directions": "That barrier is for travel within the (0 0 1) plane or any equivalent. A vacancy that goes further than 5.7 Å from the guest wasn't tried, and might open more directions at that barrier.", "migration barrier in all three dimensions (an upper bound), eV": {"r²SCAN": 1.22, "PBEsol": 1.12, "RPBE": 1.11, "optB86b-vdW": 1.11}, "agreement": "r²SCAN, PBEsol, RPBE and optB86b-vdW put the migration barrier from 0.98 to 1.10 eV, a spread of 11% of r²SCAN's value."}, "rates": {"about": "Each is log₁₀ of a rate in s⁻¹, as ν exp(−E/kT) with that functional's energy. ν is 3.1 THz, the frequency in a sine-shaped well of the limiting hop's r²SCAN height, length and mass. That leaves out the entropy and the number of equivalent hops, which can add two or more decades, and an error of 0.1 eV is 0.75 decades at 400 °C.", "one pair's passages over the highest saddle": {"100 °C": {"r²SCAN": -2.4, "PBEsol": -0.7, "RPBE": -1.2, "optB86b-vdW": -0.7}, "400 °C": {"r²SCAN": 4.2, "PBEsol": 5.2, "RPBE": 4.9, "optB86b-vdW": 5.2}, "800 °C": {"r²SCAN": 7.3, "PBEsol": 7.9, "RPBE": 7.7, "optB86b-vdW": 7.9}}, "one guest atom's, with equilibrium vacancies": {"100 °C": {"r²SCAN": -35.2, "PBEsol": -31.6, "RPBE": -30.5, "optB86b-vdW": -31.1}, "400 °C": {"r²SCAN": -13.9, "PBEsol": -12.0, "RPBE": -11.4, "optB86b-vdW": -11.7}, "800 °C": {"r²SCAN": -4.1, "PBEsol": -2.8, "RPBE": -2.5, "optB86b-vdW": -2.7}}}, "the lowest form, in r²SCAN": {"form": "The guest is on a site of Hf, 0.09 Å from its centre. Empty site: Hf (3.3 Å from the guest).", "guest's nearest atoms' distances, Å": {"Hf": [3.07, 3.07, 3.08, 3.08, 3.08, 3.08, 3.09, 3.1, 3.11, 3.15, 3.25]}, "guest's moment, μB": 0.0, "relaxation volume, Å³": -12.9, "atoms around the guest (x y z from it, Å)": "Hf -1.49 -0.95 -2.51; Hf -1.49 -0.95 2.51; Hf 1.65 -0.91 2.43; Hf 1.65 -0.91 -2.43; Hf 0.08 1.77 2.52; Hf 0.08 1.77 -2.52; Hf 1.63 2.62 0.00; Hf -1.51 2.71 0.00; Hf -3.10 -0.03 0.00; Hf -1.49 -2.78 0.00; Hf 1.70 -2.78 0.00"}, "the highest saddle, in r²SCAN": {"on a hop in which": "the guest moves 1.73 Å", "guest's nearest atoms' distances, Å": {"Hf": [2.69, 2.94, 2.94, 3.04, 3.04, 3.13, 3.46, 3.46]}, "guest's moment, μB": 0.0, "relaxation volume, Å³": -13.5, "atoms around the guest (x y z from it, Å)": "Hf 0.43 2.65 0.00; Hf 0.50 -1.36 2.56; Hf 0.50 -1.36 -2.56; Hf -1.09 1.43 2.45; Hf -1.09 1.43 -2.45; Hf 0.48 -3.09 0.00; Hf 2.03 1.42 2.41; Hf 2.03 1.42 -2.42"}, "path": {"about": "Energies here are r²SCAN's with the quicker settings, over form A, which is the lowest with the final ones. These hops can be repeated without end, and each round advances the guest by 2.77 Å along [1 -1 0] on average.", "forms": {"A": {"energy, eV": 0.0, "form": "The guest is on a site of Hf, 0.09 Å from its centre. Empty site: Hf (3.3 Å from the guest)."}, "B": {"energy, eV": 1.04, "form": "The guest lies off the sites, 1.64 Å from the nearest. Empty sites: Hf (1.6 Å from the guest), Hf (1.7 Å from the guest)."}}, "hops": [{"from": "A", "to": "B", "in which": "the guest moves 1.73 Å", "top, eV": 1.07}, {"from": "B", "to": "A", "in which": "the guest moves 1.73 Å", "top, eV": 1.07}, {"from": "A", "to": "A", "in which": "an atom of Hf moves 3.13 Å", "top, eV": 0.95}, {"from": "A", "to": "A", "in which": "an atom of Hf moves 3.05 Å", "top, eV": 0.69}]}, "run_times": ["r²SCAN relaxation of the perfect supercell, in our DFT code (96 atoms): 105 s on 16 vCPUs (AMD EPYC).", "r²SCAN single points at the full cutoff, on the fine mesh with a search for lower electronic states, and on the coarse mesh, in our DFT code, 2 runs (95 to 96 atoms): 1,105 to 1,167 s each on 32 vCPUs (AMD EPYC).", "single points in PBEsol, RPBE, optB86b-vdW, in our DFT code, 2 runs (95 to 96 atoms): 333 to 343 s each on 8 vCPUs (AMD EPYC).", "relaxations of a reference crystal or molecule in each functional, in our DFT code, 4 runs (1 to 2 atoms): 5 to 14 s each on 8 vCPUs (AMD EPYC).", "a search for forms and paths with the learned potential PET-MAD-S 1.6, which only proposes structures (95 atoms): 301 s on 8 vCPUs (Intel Xeon).", "a stretch of the search for the lowest path, which is many r²SCAN relaxations and elastic bands, in our DFT code (95 atoms): 139 s on one H100.", "r²SCAN single points at the full cutoff, on the fine mesh with a search for lower electronic states, and on the coarse mesh, in our DFT code, 6 runs (95 to 96 atoms): 51 to 86 s each on one H100.", "single points in PBEsol, RPBE, optB86b-vdW, in our DFT code, 2 runs (95 to 96 atoms): 15 to 43 s each on one H100.", "a search for single sites' forms with the learned potential PET-MAD-S 1.6, which only proposes structures, 2 runs (95 to 96 atoms): 40 to 109 s each on 4 vCPUs (AMD EPYC, Intel Xeon).", "r²SCAN relaxations of one site, in our DFT code, 2 runs (95 to 96 atoms): 364 to 593 s each on 8 vCPUs (AMD EPYC, Intel Xeon 6975P-C)."]}